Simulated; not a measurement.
{"formula": "Rb3Mn2SnCl9", "space_group": "P-3m1", "property": "Mössbauer parameters", "of": {"nucleus": "119Sn"}, "method": {"name": "r²SCAN+rVV10", "program": "dft", "known_error": "In our tests its isomer shifts missed 27 measured ones by 0.12 mm/s on average, and its splittings were typically a quarter off, and too large for tin(II)."}, "notes": ["The parameters are for atoms at rest. Velocities are for the γ ray of 23.87 keV. They are calculated without the U, on the structure and in the magnetic order that r²SCAN+U+rVV10 gave. The splitting has the sign of eQVzz, for the excited level's tabulated quadrupole moment Q of −132 mb (Stone, IAEA, INDC(NDS)-0833, 2021).", "The hyperfine field rests on the calculated magnetic order, leaves out its orbital and dipolar parts, and isn't given as a value. At Sb in Pd₂MnSb it was 15% too large (Phys. Rev. C 13, OSTI 7362589).", "The isomer shift is against CaSnO₃ or SnO₂, from the density at the nucleus by a straight line that is fitted to the measured shifts of 27 sites. How well it ranks similar crystals hasn't been tested.", "Spin–orbit coupling is left out, which can move the gradients at and beside Sn. In our tests it moved some heavy elements' by next to nothing, and Bi's in Bi₂Se₃ by over half.", "The gradients are those of the magnetic state, whose order, uneven filling of the orbitals or slight distortion can give a site a gradient or an asymmetry that the structure's symmetry forbids.", "The remaining notes are on the crystal's structure and ground state.", "In our tests on five chlorides and bromides, the gap in r²SCAN with a U was up to 1.5 eV too narrow.", "r²SCAN+U+rVV10 can choose the wrong magnetic order, or give one to a crystal that really has none."], "values": {"sites": {"Sn": {"isomer_shift_mm_per_s": 4.33, "quadrupole_splitting_mm_per_s": 0.08, "Vzz_1e21_V_per_m2": -0.93, "asymmetry": 0, "Vzz_axis": "along c", "contact_hyperfine_field_T": null}}}, "structure": {"cell": {"a": 7.307, "c": 9.049}, "sites": [["Rb", "1a", 0, 0, 0], ["Rb", "2d", "1/3", "2/3", 0.3254], ["Mn", "2d", "1/3", "2/3", 0.8454], ["Sn", "1b", 0, 0, 0.5], ["Cl", "3e", 0.5, 0, 0], ["Cl", "6i", 0.174, 0.826, 0.6817]], "relaxed_in": "r²SCAN+U+rVV10 (U = 1.7 eV on Mn)", "starting_structure": "a calculated one from the Alexandria database"}, "ground_state": {"method": "r²SCAN+U+rVV10", "program": "dft", "energy_above_hull_meV_per_atom": 29, "magnetic_order": "antiferromagnetic"}, "notes_on_the_results": {"notes": ["At Sn the calculation gives a contact hyperfine field of zero.", "By Löwdin's projections, Sn's valence shell holds 1.92 s and 1.38 p electrons, of which the p orbital along the axis of Vzz holds 0.47 electrons, and the two across it 0.46 each on average. These counts move charge from anions to cations, so they compare only between sites with like neighbours, and to about 0.03 electron. In our tests an imbalance of under 0.2 electron followed the gradient poorly. In a few test crystals an s electron was worth about +3.6 mm/s of shift, and a p electron −0.4."]}, "run_times": {"this_property": ["r²SCAN+rVV10 single point (15 atoms, 36 k-points, spin-polarised): 27 s on 4 vCPUs (Intel Xeon).", "r²SCAN+rVV10 single point (15 atoms, 100 k-points, spin-polarised): 16 s on 16 vCPUs (Intel Xeon).", "r²SCAN+rVV10 single point with electric field gradients (15 atoms, 100 k-points, spin-polarised): 38 s on 16 vCPUs (Intel Xeon).", "r²SCAN+rVV10 single point (15 atoms, 100 k-points, spin-polarised): 47 s on 16 vCPUs (Intel Xeon).", "Together these used 29 vCPU-minutes."]}}